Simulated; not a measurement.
{"film": "amorphous In–Ga–Zn oxide (In:Ga:Zn = 1:3:6)", "defect": "two H in an oxygen vacancy", "series": "Pairs of H in oxygen vacancies in amorphous In–Ga–Zn oxide (In:Ga:Zn = 1:3:6), from site to site", "method": "Plane-wave PAW DFT in our DFT code, at the one k-point (¼, ¼, ¼) and at the film's own fixed lattice. r²SCAN found the structures, with the middle of a smooth cutoff at 330 eV in the searches and then at 540 eV. HSE06, DD-PBE0 and HISS are single points at those structures, at 510 eV. DD-PBE0 has 1/ε∞ = 0.288 of exact exchange, by the film's calculated ε∞, and HISS is a double range-separated hybrid. An even number of electrons was relaxed without spin, and then tested for a lower magnetic state in r²SCAN, but in the hybrids only at saddles with a narrow gap. \"HSE06, relaxed\" is no single point, but has each structure converged again in HSE06. At each charge DFT relaxed starting structures about the site, and for a full shell that stayed there a learned potential proposed more. The lowest form at the site was taken, which needn't be the lowest in the cell. Where hops were searched, it then settled, step by step, into any lower minimum that it reaches with its electrons kept, either over less than 0.2 eV or, if that minimum is no hop away, by a way no higher than its lowest hop. Values are for the settled form unless they say otherwise. At charge 0 only forms with both H on metals were searched, and others may lie lower. At +2, which was searched less widely, the pair is H₂, or one H on metal with a hydroxyl near it. A formation energy has the Fermi level at the conduction edge, counts O from ½O₂ and H from ½H₂ at rest, and has Kumagai and Oba's correction for a charge's images. A level (q/q′) is the Fermi level at which those charges tie. Levels are counted from the same method's conduction edge in the perfect cell, with its atoms at rest, so a negative one is in the gap and a positive one in the band. That edge is at Γ, from a 2×2×2 mesh. Electrons that spread over more than a quarter of the atoms are the band's, and give no value. Atoms' shares and charges, lengths and harmonic wavenumbers are r²SCAN's. A free energy adds the ideal gas and three modes for each atom that comes or goes, and no other change in the film's vibrations or edges. To see whether the glass itself had relaxed, each full shell's form was undone, with any missing O put back in the best of up to 25 holes. A form one hop away wasn't, and may include such a gain. It's the end of one of the lowest few hops, and others may end lower. In, Ga and Zn count as bonded to O within 2.65, 2.35 and 2.5 Å, and to H within 2.45, 2.2 and 2.25. A bond to O is broken or made if it passes that by 0.15 Å on both sides. Coordinates are in Å from the O, the vacant site, the H or the middle of two H.", "film's_making": "The film is modelled by 8 cubic, periodic and stoichiometric cells of 154 atoms, with no surface and no hydrogen of their own. A learned potential cooled each from a melt, at 10 K/ps from 1,900 to 700 K, at no pressure. r²SCAN relaxed the cells to zero pressure, though a cube keeps a shear stress of about 1 GPa, and aged them: it put a vacancy (neutral, and +2) or a proton at each O, or a hydride beside each metal atom, relaxed, undid that and relaxed again, and kept any form that was over 0.04 eV lower with no O–O or metal–metal bond. A wider search can still find lower ones. A sputtered or ALD film isn't made so, and its structure may differ.", "known_errors": "At 34 sites r²SCAN's search was repeated with twice the effort and another seed. Of their 60 forms, 49 kept their energy within 0.05 eV. Seven came out lower, by up to 0.4 eV (about 30% of r²SCAN's gap), and four higher, by up to 0.75. Forms in five compositions were relaxed again in cells eight times as large, in r²SCAN at the lower cutoff and with no new search. Some bare vacancies then gave their electrons to the band, and fell by 0.4 to 1.5 eV (30% of r²SCAN's gap or more), so the small cell can hold forms that a film wouldn't. They were all three neutral ones whose filled level lay within 0.3 eV of the conduction edge, three of 13 from there to 0.7, and seven of nine at +1 within 0.6, but none of 13 deeper forms. With electrons kept at the defect, 39 levels moved by 0.05 eV (root mean square; 4% of that gap), and 81 formation energies by 0.06, but 20 others, in which more than five atoms move over 0.5 Å, by 0.18 (15%). At the same structures, 16 r²SCAN levels differed in VASP by 0.04 eV, and 40 formation energies by 0.07 (root mean squares; 3 and 5% of the gap). From each method's conduction edge, 29 levels lay on average 0.57 eV higher in r²SCAN than in the RPA with G₀W₀'s edge, and 0.40 higher in HSE06 (19 and 14% of G₀W₀'s gap). DD-PBE0's and HISS's differed from the RPA's by 2 and 5% of it (root mean squares), though their gaps are 17% wider.", "lab_check": "We found no measured thermodynamic level or formation energy of this defect in an amorphous film, so those and their trends with composition are unchecked. HSE06's gap of amorphous InGaZnO₄ is 21% under measured ones, and DD-PBE0's and HISS's are 8 to 9% over.", "cell": {"atoms": "In7 Ga21 Zn42 O84", "side_Å": 12.53, "film's_density_g/cm³": 5.44}, "site": "cell 3, site 120 (GaZn3), an O that was chosen at random, apart from its cell's others", "that_O_in_the_perfect_film": {"its_metals_(and_how_many_O_each_has)": "Ga at 1.84 Å (4 O), Zn at 1.99 Å (5 O), Zn at 2.01 Å (4 O), Zn at 2.07 Å (4 O)", "Bader_charge_e": -1.31, "electron's_potential_energy_over_the_mean_at_O_eV": -0.13, "atoms_within_3.5_Å_xyz": "O 0.00 0.00 0.00; Ga 1.57 0.96 -0.08; Zn -1.22 1.57 0.08; Zn 0.01 -1.47 1.38; Zn -1.08 -0.68 -1.63; O 0.75 2.64 -0.06; O -2.55 0.41 -1.04; O 2.29 0.75 -1.77; O 0.58 -0.40 2.93; O 1.12 -2.77 0.52; O 2.74 0.50 1.37; O -1.86 -1.90 1.62; O -1.41 -2.51 -1.25; O -0.31 0.04 -3.22; Zn 0.74 -3.02 -1.31; O -0.94 2.30 2.30"}, "cell's_gap_eV": {"r²SCAN": 1.51, "HSE06": 2.72, "DD-PBE0": 3.8, "HISS": 3.64, "HSE06, relaxed": 2.77}, "calculated_static_permittivity_in_the_correction": 11.7, "charges": [{"charge": "+2", "starting_structures": "31", "hydrogen_is": "one H on metal and a hydroxyl", "hydrogen": [{"nearest_O_Å": 2.702, "its_metals": "Ga at 1.59 Å (3 O)", "other_H_Å": 4.109, "Bader_charge_e": -0.44}, {"nearest_O_Å": 0.97, "next_O_Å": 2.25, "between_those_O_Å": 3.21, "nearest_O's_metals": "Zn at 1.98 Å (4 O), In at 2.13 Å (5 O)", "other_H_Å": 4.109, "Bader_charge_e": 0.58}], "from_the_chosen_site_Å": 2.38, "film's_change": {"furthest_move": "Zn by 0.77 Å", "move_over_0.5_Å": "2 Zn and 1 O", "bonds_broken": "1 Zn–O", "bonds_made": "2 Zn–O"}, "atoms_within_3.5_Å_xyz": "O 0.32 -0.75 -1.13; Zn -0.89 -1.71 0.10; H -1.17 1.22 1.17; H 1.17 -1.22 -1.17; O -0.38 -1.42 1.88; O 0.84 2.24 -0.56; In 0.30 1.08 -2.22; Ga 0.07 2.22 1.14; Zn 1.55 -1.40 1.90; Zn -2.70 0.65 -0.55; O -1.77 1.46 -1.94; O -2.93 -1.13 -0.03; O 1.27 1.89 2.59", "H's_wavenumbers_cm⁻¹": [3644, 1757, 989, 676, 612, 497], "formation_energy_eV": {"r²SCAN": 2.68, "HSE06": 3.03, "DD-PBE0": 3.95, "HISS": 3.94}, "of_which_the_images'_correction_in_r²SCAN_eV": 0.44, "to_add_for_a_free_energy_eV": {"for its H, against 0.05 bar of H₂": {"100 °C": 0.73}, "note": "Those two gases can't be in equilibrium together. In H₂, water sets a far lower potential for O, which wasn't calculated."}}, {"charge": "+1", "starting_structures": "2, of which 1 trapped their charge elsewhere in the film and 1 gave electrons to the conduction band", "no_form": "r²SCAN found none here, and the hybrids weren't tried."}, {"charge": "0", "starting_structures": "39, of which 2 went to another place or bonding", "hydrogen_is": "two H on metals", "hydrogen": [{"nearest_O_Å": 2.672, "its_metals": "Ga at 1.55 Å (3 O)", "other_H_Å": 2.816, "Bader_charge_e": -0.38}, {"nearest_O_Å": 2.886, "its_metals": "Zn at 1.57 Å (3 O), Zn at 1.72 Å (3 O)", "other_H_Å": 2.816, "Bader_charge_e": -0.39}], "from_the_chosen_site_Å": 0.76, "film's_change": {"furthest_move": "O by 1.43 Å", "move_over_0.5_Å": "5 O, 3 Zn and 1 Ga", "bonds_broken": "2 Ga–O and 3 Zn–O", "bonds_made": "2 In–O, 1 Ga–O and 4 Zn–O"}, "atoms_within_3.5_Å_xyz": "H 1.38 0.05 -0.29; H -1.38 -0.05 0.29; Ga 1.46 1.34 0.57; Zn -1.69 1.47 0.55; Zn -2.01 -0.71 -1.16; O 0.02 2.49 0.38; O -1.07 -0.12 -2.68; O -0.06 -0.48 3.05; Zn -0.61 -2.16 2.28; O 0.35 -3.09 0.89; O 2.27 0.81 2.17; Zn 0.10 -3.08 -1.06; In 0.95 -0.43 -3.11; O 1.72 1.41 -2.57; O -1.96 -2.65 -0.91; O 1.39 -2.24 -2.21", "H's_wavenumbers_cm⁻¹": [1925, 1708, 1065, 702, 587, 510], "formation_energy_eV": {"r²SCAN": 3.72, "HSE06": 3.66, "DD-PBE0": 3.65, "HISS": 3.77, "HSE06, relaxed": 3.65}, "to_add_for_a_free_energy_eV": {"note": "Those two gases can't be in equilibrium together. In H₂, water sets a far lower potential for O, which wasn't calculated."}}], "level_(+2/0)_from_the_conduction_edge_eV": {"r²SCAN": 0.52, "HSE06": 0.31, "DD-PBE0": -0.15, "HISS": -0.09}, "stable_charge_at_the_conduction_edge,_before_any_hop": {"r²SCAN": "+2", "HSE06": "+2", "DD-PBE0": "0", "HISS": "0"}, "those_methods_agree_on_it": false, "formation_energy_of_this_site's_vacancy_with_no_H,_before_any_settling_elsewhere,_by_charge_eV": {"+2": {"r²SCAN": 3.76, "HSE06": 4.07, "DD-PBE0": 5.03, "HISS": 5.08, "HSE06, relaxed": 4.11}, "0": {"r²SCAN": 4.05, "HSE06": 3.89, "DD-PBE0": 3.99, "HISS": 4.37, "HSE06, relaxed": 3.88}}, "energy_of_filling_it_from_H₂,_for_each_H,_with_electrons_at_the_conduction_edge_eV": {"from charge 0 to 0": {"r²SCAN": -0.16, "HSE06": -0.12, "DD-PBE0": -0.17, "HISS": -0.3, "HSE06, relaxed": -0.12}, "from charge +2 to 0": {"r²SCAN": -0.02, "HSE06": -0.21, "DD-PBE0": -0.69, "HISS": -0.65, "HSE06, relaxed": -0.23}}, "notes": ["At charge +2, relaxing in HSE06 led to another structure, with a move of 0.7 Å, so that has no value."], "note_on_the_runs": "A run of rough relaxations has up to four, with the time of all and the steps of the longest.", "run_times": ["rough r²SCAN relaxations of a search, in our DFT code, 30 runs (154 to 155 atoms): 47 to 463 s each on 8 vCPUs (AMD EPYC).", "relaxations with a learned potential, and not DFT, 2 runs (155 atoms): 6 to 7 s each on one shared H100.", "r²SCAN relaxation and single point, in our DFT code, 2 runs (155 atoms): 118 to 132 s each on 8 vCPUs (AMD EPYC).", "single points in HSE06, DD-PBE0, HISS, with the search for lower states, in our DFT code, 3 runs (154 to 155 atoms): 35 to 47 s each on one H200.", "HSE06 relaxation and single point, in our DFT code, 3 runs (154 to 155 atoms): 19 to 21 s each on one H200.", "r²SCAN force constants by finite differences, in our DFT code, 3 runs (154 to 155 atoms): 234 to 620 s each on 8 vCPUs (AMD EPYC).", "the molecule O₂ in each method, in our DFT code (2 atoms): 270 s on 8 vCPUs (AMD EPYC).", "the molecule H₂ in each method, in our DFT code (2 atoms): 46 s on one H200.", "r²SCAN relaxation and single point, in our DFT code (154 atoms): 11 s on one H200.", "single points in r²SCAN, HSE06, DD-PBE0, HISS, with the search for lower states, in our DFT code (154 atoms): 92 s on one H200.", "single points in HSE06, with the search for lower states, in our DFT code (154 atoms): 34 s on one H200."]}